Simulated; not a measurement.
{"material": "amorphous C₅₀Si₅₀ at 2.150 g/cm³", "family": "covalent amorphous films", "design": {"base": "Si", "second": "C", "second_percent": 50, "third": null, "third_percent": 0, "fourth": null, "fourth_percent": 0, "packing": 83}, "method": "VASP, version 6.6.1. Learned potentials (NEP89, and with Si also a NEP fitted to PBEsol) cool six melts of 100 to 155 atoms at the design's density, with springs that keep H₂, N₂ and O₂ from forming, and with Si also keep O from bonding to C or H. Each melt is cooled at four rates, and PET-MAD anneals the lowest in energy of those with no crystallites or stacked layers, so a design can end amorphous only because it was cooled faster. r²SCAN+rVV10 (PAW, one k-point) relaxes each glass's atoms at 0 K, and gives its stresses under strains of 1.5%, in which the potential proposes how the ions follow. Directions in which it slides are pinned, which can raise a modulus and lower κ, and a cell over 1.6 times as stiff as the median is left out. On four cells, r²SCAN gives the spectrum of independent electrons, whose empty bands are raised by HSE06's shift, and a finite field gives ε∞ and the Born charges, for κ. Where those miss their sum rule by over 0.015 e an atom the field is run again, and one that stays over 0.1 is left out. The index is from that ε∞, with the spectrum's dispersion. A cell has no ε∞ where its r²SCAN gap at the field's one k-point is under 0.25 eV, or where ε∞ differs by over 1.4 times between axes, is over 20, or lies far above its own spectrum's sum. Each cell's numbers of atoms are rounded so that it has an even number of electrons. The random starts are fixed, so a design always gives the same cells, and designs a point or two apart often share some.", "check_against_measurements": {"summary": "Against measurements on deposited films, at their measured densities, this method's mean error, and its root-mean-square error in a change, were: Young's modulus 15% high and 31% (9 cases, and 4 with no value); index 31% high and 76% (10 cases, and 7 with no value); dielectric constant κ 4% low and 23% (13 cases, and 1 with no value). Over amorphous materials of all sorts, they were 1% high and 2% for 50 bond lengths, and 1% high and 13% for 53 coordination numbers. The index did no better than predicting no change. No formation energy or thermal conductivity was compared.", "properties": {"Young's modulus": {"bar": "missed, with an error in a change of 31%, against a bar of 22% and 143% for predicting no change", "least_change_taken_as_resolved": "37%"}, "dielectric constant κ": {"bar": "missed, with an error in a change of 23%, against a bar of 15% and 40% for predicting no change", "least_change_taken_as_resolved": "27%"}, "mean bond length": {"bar": "missed, with an error in a change of 2.7% among films, against a bar of 2% and 22% for predicting no change", "least_change_taken_as_resolved": "4%"}, "mean coordination number": {"bar": "missed, with an error in a change of 13% (15% among films), against a bar of 10% and 69% for predicting no change", "least_change_taken_as_resolved": "17%"}}, "failed": {"refractive index": "an error in a change of 76%, against a bar of 3.5% and 18% for predicting no change"}}, "no_result": "Too few cells gave a relaxed glass. 1 of the 6 melts ended with crystallites or stacked layers, and is left out. At this density 5 of the 6 melts ended with a large hole, or with no network that runs through the cell in all three directions, and are left out.", "run_times": ["melt and quenches on learned NEPs in LAMMPS, and an anneal on PET-MAD-S 1.6, 6 runs (100 atoms): 2,345 to 7,798 s each on 4 vCPUs (AMD EPYC, Intel Xeon)."]}